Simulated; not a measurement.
{"formula": "CaCTeO5", "space_group": "Pbca", "property": "relaxed structure and formation energy", "method": {"name": "r²SCAN", "program": "dft", "known_error": "On oxides and halides in our tests, it missed measured formation enthalpies by 0.07 eV per atom and volumes by 1% on average. Its competing phases and elements may have used any of our builds. Put on one zero, their energies agreed within 0.13 meV per atom in nine of ten, but about one magnetic run in fifty ended in another state."}, "notes": ["A learned potential took the relaxation's first steps, and DFT finished it. No distortion of lower symmetry was looked for, except any that an order of spins or orbitals brings, so the crystal may be unstable against one.", "The values with spin–orbit coupling rest on a further run, with no atom moved. All the others leave it out.", "The hull is built from a list of measured and predicted phases of these elements, in the same method. Most of those were relaxed by a learned potential and then loosely by DFT, which in a few left the potential's cell as it was.", "A label such as O1 counts that element's sites, in the structure's order.", "Our list of phases has no other structure of this formula, so none was compared.", "The gap in r²SCAN is typically 20 to 30% too narrow, by our tests."], "structure": {"cell": {"a": 6.94, "b": 11.176, "c": 10.588}, "sites": [["Ca", "8c", 0.0189, 0.1721, 0.01], ["C", "8c", 0.2353, 0.2385, 0.2439], ["Te", "8c", 0.0922, 0.5154, 0.8665], ["O", "8c", 0.0213, 0.6086, 0.0263], ["O", "8c", 0.1426, 0.1391, 0.2252], ["O", "8c", 0.1572, 0.5031, 0.4194], ["O", "8c", 0.2199, 0.7301, 0.8574], ["O", "8c", 0.2272, 0.6961, 0.6492]], "relaxed_in": "r²SCAN", "before_relaxation": {"source": "a measured one from the Crystallography Open Database", "space_group": "Pbca", "cell": {"a": 6.988, "b": 11.201, "c": 10.566}, "sites": [["Ca", "8c", 0.0199, 0.1722, 0.0091], ["C", "8c", 0.2368, 0.2381, 0.2427], ["Te", "8c", 0.0916, 0.5147, 0.8664], ["O", "8c", 0.0226, 0.6081, 0.027], ["O", "8c", 0.1447, 0.1386, 0.224], ["O", "8c", 0.1585, 0.503, 0.4198], ["O", "8c", 0.2158, 0.7285, 0.8602], ["O", "8c", 0.2283, 0.6962, 0.6497]]}}, "values": {"formation_energy_eV_per_atom": -1.933, "energy_above_hull_meV_per_atom": 0, "cohesive_energy_eV_per_atom": 5.2, "band_gap_eV": 4.48, "gap_is_direct": false, "least_direct_gap_eV": 4.49, "density_g_per_cm3": 4.2, "volume_Å3_per_atom": 12.83, "magnetic_order": "none", "formation_energy_with_spin_orbit_eV_per_atom": -1.926, "band_gap_with_spin_orbit_eV": 4.45, "least_direct_gap_with_spin_orbit_eV": 4.47, "dimensions_of_bonding": 3, "is_polar": false, "nearest_neighbours_Å": {"C–O": 1.27, "Te–O": 1.84, "Ca–O": 2.37}, "neighbours": {"Ca": "8 O at 2.37 to 2.73 Å [1 more O at 3.27 Å]", "C": "3 O (1 at 1.27, 1 at 1.29 and 1 at 1.30 Å)", "Te": "4 O (3 at 1.84 to 2.05 and 1 at 2.31 Å)", "O1": "2 Te at 1.96 and 2.05 Å (102° apart) and 1 Ca at 2.50 Å", "O2": "1 C at 1.30 Å, 1 Te at 2.31 Å and 1 Ca at 2.46 Å", "O3": "1 Te at 1.84 Å and 2 Ca at 2.37 and 2.38 Å", "O4": "1 C at 1.29 Å and 2 Ca at 2.43 and 2.51 Å", "O5": "1 C at 1.27 Å and 2 Ca at 2.41 and 2.73 Å"}, "shortest_distances_of_other_pairs_Å": {"Ca–C": 2.99, "Ca–Ca": 3.86}, "lowest_mixture_of_other_formulas": [{"formula": "CaCO3", "space_group": "R-3c", "share_of_atoms": 0.625, "formation_energy_eV_per_atom": -2.433, "structure_is_from": "the Materials Project"}, {"formula": "TeO2", "space_group": "P4_32_12", "share_of_atoms": 0.375, "formation_energy_eV_per_atom": -1.056, "structure_is_from": "the Materials Project"}], "energy_above_that_mixture_meV_per_atom": -16}, "measured": ["Measured at an unlisted temperature: a = 6.988 Å, b = 11.201 Å and c = 10.566 Å (Fischer et al., The Canadian Mineralogist 13, 383, 1975; COD 9004098). The relaxed volume is 0.7% smaller. In the measured cell, the relaxed fractional coordinates put every atom within 0.05 Å of its measured place.", "Measured: density 4.171 g/cm³ (mroseite, X-ray density).", "Measured: volume 12.92 Å³/atom (diffraction)."], "notes_on_the_results": {"notes": ["Its formula gives only the ratio of its atoms. Judged by their distances, some form C2O10Te2 groups.", "Through its 8 O, Ca shares edges with 3 Ca and 1 C, and corners with 3 C and 5 Te. Through its 3 O, C shares an edge with 1 Ca, and corners with 3 Ca and 1 Te. Through its 4 O, Te shares an edge with 1 Te, and corners with 5 Ca and 1 C.", "The formation energy is relative to fcc Ca, graphite, trigonal Te and O₂ molecules.", "The relaxed crystal is itself among the listed phases, one from the Materials Project, and the Materials Project or the COD lists a sample in its space group.", "No moments survive from a start with parallel spins.", "The band gap is indirect, from Γ to a point near k = (0, 0.22, 0). At their nearest, the two edges' k-points lie 0.12 Å⁻¹ apart. The least direct gap lies at Γ. Here k is in the reciprocal axes of the conventional cell."]}, "run_times": {"relaxation_and_ground_state": ["The learned potential PET-MAD, first guess at the structure, which DFT may not use (64 atoms): 23 s on 4 vCPUs (Intel Xeon).", "r²SCAN single point, 2 runs (64 atoms): 22 s (12 k-points, spin-polarised) and 25 s (54 k-points) on 16 vCPUs (AMD EPYC).", "r²SCAN single point (64 atoms, 12 k-points): 36 s on 4 vCPUs (AMD EPYC).", "r²SCAN relaxation (64 atoms, 12 k-points, 9 steps): 36 s on 16 vCPUs (AMD EPYC).", "r²SCAN single point with band energies, 2 runs (64 atoms, 12 k-points): 28 s (bands at 11 k-points) and 53 s (bands at 48 k-points) on 16 vCPUs (AMD EPYC).", "r²SCAN+SOC single point with band energies (64 atoms, 12 k-points, bands at 15 k-points): 86 s on 16 vCPUs (AMD EPYC).", "Together these used 71 vCPU-minutes."]}}